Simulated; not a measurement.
{"material": "amorphous W₆₃B₃₇", "nominal_atomic_percent": {"B": 37.0, "W": 63.0}, "how_its_cells_were_made": "The learned potential PET-MAD-S 1.6 cooled 6 melts of about 100 atoms (starting temperature 4500 K) at 120 K/ps, with its pressure corrected to DFT's, to 45% of their starting temperature, and then to 300 K in a few ps. VASP, in r²SCAN at one k-point, without spin, then relaxed each glass's atoms and volume at 0 K. So fast a quench leaves more disorder than a real glass has, and the composition may really crystallise or unmix.", "cell": "Number 6 of 6. One cell's values scatter about the glass's.", "atoms_in_the_cell": {"B": 38, "W": 64}, "structure": {"method": "A learned potential's quench, relaxed in r²SCAN by VASP.", "cubic_cell_side_angstrom": 10.817, "positions_angstrom": {"B": [[5.54, 7.5, 5.27], [5.97, 9.48, 1.5], [6.65, 2.15, 2.69], [1.04, 10.28, 7.34], [9.35, 5.29, 1.37], [0.32, 7.53, 10.66], [9.06, 0.39, 1.66], [5.67, 5.57, 10.03], [6.48, 2.92, 0.96], [8.89, 8.0, 8.35], [5.18, 1.06, 6.1], [3.25, 9.5, 4.72], [1.72, 2.88, 3.23], [5.88, 3.8, 9.71], [5.08, 1.88, 1.68], [4.18, 1.45, 4.76], [9.02, 6.91, 5.29], [1.34, 7.41, 7.06], [6.11, 9.35, 8.06], [1.52, 9.48, 4.83], [1.99, 2.33, 5.02], [3.4, 10.57, 9.95], [6.56, 1.02, 9.35], [0.33, 4.48, 8.22], [2.95, 6.6, 7.64], [3.71, 5.38, 6.64], [8.15, 6.43, 1.92], [8.02, 1.44, 8.51], [8.37, 3.29, 4.08], [7.13, 9.05, 0.21], [2.97, 2.24, 8.31], [0.84, 2.0, 0.24], [10.27, 4.12, 6.62], [3.38, 4.98, 4.98], [9.28, 7.82, 3.8], [1.46, 10.22, 1.74], [3.86, 7.84, 1.33], [2.63, 4.32, 1.98]], "W": [[4.98, 9.49, 6.07], [8.22, 4.79, 5.82], [9.68, 9.22, 6.31], [8.89, 7.54, 10.81], [7.21, 0.12, 6.65], [1.47, 6.35, 9.11], [0.22, 0.62, 5.29], [7.01, 5.09, 8.22], [1.53, 5.13, 6.41], [10.0, 6.36, 7.32], [4.2, 6.0, 3.03], [7.56, 9.28, 4.66], [6.09, 7.04, 1.15], [4.58, 4.36, 0.8], [4.01, 6.96, 10.04], [6.94, 0.6, 0.81], [3.75, 3.03, 6.35], [6.83, 7.43, 9.34], [2.44, 0.46, 3.53], [6.3, 2.66, 7.68], [6.57, 4.47, 2.86], [2.73, 2.17, 1.29], [0.96, 2.53, 7.12], [8.65, 2.88, 1.84], [8.47, 0.93, 3.78], [2.14, 8.89, 0.01], [10.22, 5.29, 10.19], [0.39, 3.96, 1.53], [1.63, 0.73, 9.34], [8.16, 9.04, 2.14], [0.37, 7.35, 4.95], [3.15, 7.34, 5.41], [8.08, 9.97, 9.16], [0.09, 8.75, 8.74], [2.75, 0.37, 6.3], [2.09, 6.24, 0.93], [9.16, 3.49, 8.47], [9.61, 1.67, 10.48], [10.64, 3.22, 4.46], [4.99, 7.17, 7.47], [5.61, 5.21, 5.63], [7.42, 7.63, 6.72], [10.44, 9.87, 0.41], [5.15, 9.36, 10.12], [10.6, 9.67, 3.39], [7.11, 6.79, 3.88], [1.56, 5.41, 3.68], [5.66, 0.33, 3.48], [4.66, 1.94, 10.2], [2.8, 8.93, 8.12], [3.94, 3.26, 3.57], [8.85, 2.14, 6.2], [4.57, 0.4, 8.15], [1.76, 3.6, 9.79], [3.99, 4.56, 8.66], [10.04, 0.58, 8.08], [4.97, 8.6, 3.35], [2.28, 8.34, 2.91], [0.18, 1.35, 2.32], [3.89, 10.5, 1.43], [6.36, 2.6, 4.95], [9.46, 5.4, 3.54], [10.66, 7.22, 2.01], [7.52, 4.84, 0.17]]}}, "density": {"method": "The volume that VASP's r²SCAN gave after the learned potential's quench.", "known_error": "Against 31 measured amorphous metals it was 3% high on average, and its root-mean-square error in a change was 9%.", "g_per_cm3": 16.0}, "resistivity": {"method": "Calculated by the Kubo–Greenwood formula, in r²SCAN without spin, by our plane-wave PAW DFT code, at 500 eV on a shifted 3×3×3 mesh. The formula's delta function is broadened to a half-width of 0.1 eV at 1/e of its height. The conductivity is averaged over the axes. The structure is VASP's relaxed one, with no thermal motion, so the temperature enters only by the Fermi function. Spin–orbit coupling, localisation beyond the cell, and a real sample's impurities, voids and surfaces are left out.", "known_error": "It narrowly missed our bar on 93 measured amorphous metals with under 40% of Mn, Fe and Co. It was about 10% low on average, and the root-mean-square error of the logarithm was 26% (32% among films), against 53% for one constant. By a split made afterwards, the 71 that are based on transition metals give 21% against 28%, with 83% of clearly different pairs in the right order, where our bar is 85%. All ten that measure over 300 µΩ cm came out at 0.4 to 0.7 of that. Only one of the 93 held nitrogen, and none was a boride or phosphide of an early transition metal.", "at_300_k_microohm_cm": 167.0, "at_other_broadenings_microohm_cm": {"0.05 eV": 185.0, "0.2 eV": 159.0, "0.4 eV": 157.0}, "notes_on_the_results": {"cautions": ["Among the checked alloys that were calculated at 100 to 200 µΩ cm, one constant did as well as this method (22%), so a small difference from another such alloy may not be real."]}}, "density_of_states": {"method": "Our sums over the same levels, in r²SCAN without spin, by our plane-wave PAW DFT code, each broadened by exp(−x²/s²) with s = 0.15 eV, and counting both spins.", "known_error": "It wasn't checked against measurements. A measured Sommerfeld coefficient is larger than the bare one, by the electrons' coupling to vibrations and spins.", "at_the_fermi_level_per_ev_and_atom": 0.42}, "run_times": ["r²SCAN ground state and Kubo–Greenwood sums in our DFT code (102 atoms): 185 s on 16 vCPUs (AMD EPYC)."]}